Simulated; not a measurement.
{"formula": "Li5Cr2V5O12", "space_group": "P1", "property": "Bader charges", "method": {"name": "r²SCAN+U (U = 1 eV on Cr and 1 eV on V), with Bader's analysis of the density", "program": "our DFT code", "known_error": "In our tests on over 100 crystals, our DFT code's and VASP's mean charges of an element differed by 0.01 e in the median, and by about 0.3 e at most, in perchlorates, where our DFT code's match a calculation with all the electrons."}, "notes": ["Sites are numbered by element in the order of the structure's list, and are given only where an element's atoms differ by 0.05 e or more.", "A Bader charge is not an oxidation state: in a salt it's usually smaller, and in an alloy it also counts how the atoms share the space.", "Our own script averages the atoms' charges, and gives any maximum of the density on a bond between two like atoms of a non-metal or metalloid to those atoms.", "The remaining notes are on the crystal's structure and ground state.", "In our tests on oxides, the gap in r²SCAN with a U missed measured ones by 0.5 eV on average, and was about as often too wide as too narrow.", "r²SCAN+U can choose the wrong magnetic order, or give one to a crystal that really has none.", "With a U, an order of the d orbitals can distort a crystal far more than it really does."], "structure": {"cell": {"a": 5.056, "b": 5.103, "c": 9.726, "alpha": 85.24, "beta": 78.37, "gamma": 60.49}, "sites": [["Li", "1a", 0, 0, 0], ["Li", "1a", 0.0888, 0.315, 0.7607], ["Li", "1a", 0.2364, 0.008, 0.2402], ["Li", "1a", 0.575, 0.345, 0.2402], ["Li", "1a", 0.7704, 0.9772, 0.7605], ["Cr", "1a", 0.1605, 0.6724, 0.4967], ["Cr", "1a", 0.6615, 0.6673, 0.9997], ["V", "1a", 0.3398, 0.3246, 0.9998], ["V", "1a", 0.4186, 0.6612, 0.7512], ["V", "1a", 0.4932, 0.0077, 0.4959], ["V", "1a", 0.8257, 0.3377, 0.504], ["V", "1a", 0.9034, 0.6847, 0.2487], ["O", "1a", 0.0535, 0.6429, 0.8815], ["O", "1a", 0.1228, 0.9866, 0.6215], ["O", "1a", 0.1939, 0.3563, 0.3773], ["O", "1a", 0.2898, 0.6639, 0.122], ["O", "1a", 0.3936, 0.9745, 0.8778], ["O", "1a", 0.4285, 0.36, 0.6178], ["O", "1a", 0.5362, 0.6658, 0.378], ["O", "1a", 0.6118, 0.9976, 0.1177], ["O", "1a", 0.6973, 0.343, 0.8797], ["O", "1a", 0.7889, 0.6758, 0.6179], ["O", "1a", 0.8883, 0.9955, 0.3774], ["O", "1a", 0.9497, 0.3642, 0.1212]], "relaxed_in": "r²SCAN+U (U = 1 eV on Cr and 1 eV on V)", "starting_structure": "a calculated one from the Materials Project"}, "values": {"mean_charges_e": {"Li": 0.9, "Cr": 1.81, "V": 1.75, "O": -1.41}, "charges_of_unlike_sites_e": {"V1": 1.9, "V2": 1.76, "V3": 1.64, "V4": 1.66, "V5": 1.8}, "mean_basin_volumes_Å3": {"Li": 2.8, "Cr": 7.5, "V": 8.3, "O": 12.0}}, "ground_state": {"method": "r²SCAN+U", "program": "our DFT code", "energy_above_hull_meV_per_atom": 15, "magnetic_order": "antiferromagnetic"}, "notes_on_the_results": {"notes": ["The remaining notes are on the crystal's structure and ground state.", "The crystal's relaxation began in space group C2 with 24 atoms in the primitive cell, and didn't keep that symmetry."]}, "run_times": {"this_property": ["Our DFT code, r²SCAN+U single point with Bader charges (48 atoms, 112 k-points, spin-polarised): 4.7 min on 16 vCPUs (AMD EPYC)."]}}